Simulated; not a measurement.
{"formula": "Li5Nb6O18", "space_group": "P1", "property": "Bader charges", "method": {"name": "r²SCAN, with Bader's analysis of the density", "program": "our DFT code", "known_error": "In our tests on over 100 crystals, our DFT code's and VASP's mean charges of an element differed by 0.01 e in the median, and by about 0.3 e at most, in perchlorates, where our DFT code's match a calculation with all the electrons."}, "notes": ["Sites are numbered by element in the order of the structure's list, and are given only where an element's atoms differ by 0.05 e or more.", "A Bader charge is not an oxidation state: in a salt it's usually smaller, and in an alloy it also counts how the atoms share the space.", "Our own script averages the atoms' charges, and gives any maximum of the density on a bond between two like atoms of a non-metal or metalloid to those atoms.", "The remaining notes are on the crystal's structure and ground state.", "Where the moments lie on non-metals, the gap in r²SCAN can be far narrower than a hybrid functional's.", "r²SCAN can choose the wrong magnetic order, or give one to a crystal that really has none."], "caution": "The crystal's structure or ground state is in some doubt; see the notes after the results.", "values": {"mean_charges_e": {"Li": 0.91, "Nb": 2.88, "O": -1.21}, "charges_of_unlike_sites_e": {"O1": -1.27, "O2": -1.24, "O3": -1.24, "O4": -1.26, "O5": -1.19, "O6": -1.24, "O7": -1.25, "O8": -1.26, "O9": -1.24, "O10": -1.26, "O11": -1.24, "O12": -1.27, "O13": -1.21, "O14": -1.25, "O15": -1.19, "O16": -1.19, "O17": -1.18, "O18": -1.26, "O19": -1.26, "O20": -0.83, "O21": -1.25, "O22": -1.2, "O23": -1.21, "O24": -1.25, "O25": -1.2, "O26": -1.22, "O27": -1.21, "O28": -1.27, "O29": -1.28, "O30": -1.23, "O31": -1.2, "O32": -1.25, "O33": -0.83, "O34": -1.22, "O35": -1.25, "O36": -1.19}, "mean_basin_volumes_Å3": {"Li": 3.1, "Nb": 9.1, "O": 13.9}}, "structure": {"cell": {"a": 7.54, "b": 8.903, "c": 11.066, "alpha": 105.77, "beta": 95.29, "gamma": 113.27}, "sites": [["Li", "1a", 0, 0, 0], ["Li", "1a", -0.0083, 0.9805, 0.5012], ["Li", "1a", 0.165, 0.3285, 0.8285], ["Li", "1a", 0.3346, 0.6608, 0.6684], ["Li", "1a", 0.3255, 0.6504, 0.1701], ["Li", "1a", 0.4936, 0.9862, 0.5029], ["Li", "1a", 0.5011, 0.9951, 0.0052], ["Li", "1a", 0.6607, 0.3214, 0.3256], ["Li", "1a", 0.8295, 0.6548, 0.6589], ["Li", "1a", 0.8264, 0.6566, 0.1745], ["Nb", "1a", 0.1073, 0.6465, 0.3871], ["Nb", "1a", 0.1172, 0.6694, 0.8808], ["Nb", "1a", 0.2725, 0.9775, 0.2134], ["Nb", "1a", 0.2851, 0.0013, 0.7208], ["Nb", "1a", 0.4215, 0.3141, 0.528], ["Nb", "1a", 0.4375, 0.3218, 0.0513], ["Nb", "1a", 0.6152, 0.6614, 0.8925], ["Nb", "1a", 0.6078, 0.6534, 0.3817], ["Nb", "1a", 0.7789, 0.9886, 0.7149], ["Nb", "1a", 0.7795, -0.0082, 0.226], ["Nb", "1a", 0.9311, 0.3354, 0.0312], ["Nb", "1a", 0.9383, 0.3232, 0.553], ["O", "1a", 0.005, 0.9058, 0.6738], ["O", "1a", -0.0008, 0.9056, 0.179], ["O", "1a", 0.0049, 0.5292, 0.1779], ["O", "1a", 0.0122, 0.5407, 0.6838], ["O", "1a", 0.2506, 0.4137, 0.5589], ["O", "1a", 0.2454, 0.4043, 0.0537], ["O", "1a", 0.2527, 0.7811, 0.5543], ["O", "1a", 0.2642, 0.7878, 0.0569], ["O", "1a", 0.2937, 0.8602, 0.3245], ["O", "1a", 0.2953, 0.1088, 0.0737], ["O", "1a", 0.2996, 0.1166, 0.5773], ["O", "1a", 0.3019, 0.8648, 0.8262], ["O", "1a", 0.3331, 0.2047, 0.8491], ["O", "1a", 0.3404, 0.5788, 0.8463], ["O", "1a", 0.3368, 0.5845, 0.3411], ["O", "1a", 0.3493, 0.2004, 0.3455], ["O", "1a", 0.5741, 0.0544, 0.7081], ["O", "1a", 0.5866, 0.0747, 0.2206], ["O", "1a", 0.5922, 0.4524, 0.2211], ["O", "1a", 0.6005, 0.4795, 0.7142], ["O", "1a", 0.6263, 0.5233, 0.4875], ["O", "1a", 0.6311, 0.5334, 0.9962], ["O", "1a", 0.6349, 0.771, 0.7397], ["O", "1a", 0.6278, 0.7747, 0.2382], ["O", "1a", 0.6594, 0.2348, 0.0099], ["O", "1a", 0.6651, 0.2415, 0.5184], ["O", "1a", 0.683, 0.8809, 0.0169], ["O", "1a", 0.6826, 0.8685, 0.5123], ["O", "1a", 0.9167, 0.7358, 0.38], ["O", "1a", 0.9242, 0.7488, 0.8915], ["O", "1a", 0.9231, 0.1165, 0.3948], ["O", "1a", 0.9237, 0.1208, 0.8855], ["O", "1a", 0.9444, 0.1736, 0.1359], ["O", "1a", 0.9493, 0.4394, 0.4108], ["O", "1a", 0.9632, 0.1934, 0.6586], ["O", "1a", 0.9752, 0.4499, 0.905]], "relaxed_in": "r²SCAN", "starting_structure": "a calculated one from the Materials Project"}, "ground_state": {"method": "r²SCAN", "program": "our DFT code", "energy_above_hull_meV_per_atom": 54, "magnetic_order": "ferromagnetic", "kind_of_order_is_decided_in_this_method": false}, "notes_on_the_results": {"notes": ["The remaining notes are on the crystal's structure and ground state.", "The magnetic order is undecided, since the lowest states are too close to rank with confidence."]}, "run_times": {"this_property": ["Our DFT code, r²SCAN single point with Bader charges (58 atoms, 72 k-points, spin-polarised): 5.1 min on 16 vCPUs (AMD EPYC)."]}}